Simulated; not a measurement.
{"formula": "ThSbSe", "space_group": "P4/nmm", "property": "relaxed structure and formation energy", "method": {"name": "r²SCAN+rVV10", "program": "our DFT code", "known_error": "On compounds with a large volume per atom in our tests, it missed measured formation enthalpies by 0.06 eV per atom and volumes by 1.7% on average. Its competing phases and elements may have used one too. Put on one zero, their energies agreed within 0.13 meV per atom in nine of ten, but about one magnetic run in fifty ended in another state."}, "notes": ["A learned potential took the relaxation's first steps, and DFT finished it. No distortion of lower symmetry was looked for, except any that an order of spins or orbitals brings, so the crystal may be unstable against one.", "The values with spin–orbit coupling rest on a further run, with no atom moved. All the others leave it out. In our tests on ThN and ThTe, the coupling raised the formation energy by 0.01 eV per atom in our DFT code, but by 0.06 and 0.03 in VASP.", "The hull is built from a list of measured and predicted phases of these elements, in the same method. Most of those were relaxed by a learned potential and then loosely by DFT, which in a few left the potential's cell as it was.", "In our tests the cohesive energies of Th to Cm missed by up to 1 eV per atom.", "The states at the Fermi level are averaged over about 0.1 eV.", "The formation energy is relative to fcc Th, rhombohedral Sb and trigonal Se.", "Our list of phases has no other structure of this formula, so none was compared.", "The relaxed crystal is itself among the listed phases, one from the Materials Project.", "Thorium has no stable isotope, so this crystal is radioactive."], "structure": {"origin_choice": 2, "cell": {"a": 4.266, "c": 8.758}, "sites": [["Th", "2c", 0.25, 0.25, 0.2865], ["Sb", "2a", 0.75, 0.25, 0], ["Se", "2c", 0.25, 0.25, 0.6321]], "relaxed_in": "r²SCAN+rVV10", "before_relaxation": {"source": "a calculated one from the Materials Project", "space_group": "P4/nmm", "origin_choice": 2, "cell": {"a": 4.302, "c": 8.757}, "sites": [["Th", "2c", 0.25, 0.25, 0.2831], ["Sb", "2a", 0.75, 0.25, 0], ["Se", "2c", 0.25, 0.25, 0.6308]]}}, "values": {"formation_energy_eV_per_atom": -1.468, "energy_above_hull_meV_per_atom": 26, "cohesive_energy_eV_per_atom": 5.42, "band_gap_eV": 0.0, "states_at_fermi_level_per_eV_per_atom": 0.43, "unenhanced_sommerfeld_coefficient_mJ_per_K2_per_mol_of_atoms": 1.02, "density_g_per_cm3": 9.02, "volume_Å3_per_atom": 26.56, "magnetic_order": "none", "formation_energy_with_spin_orbit_eV_per_atom": -1.462, "band_gap_with_spin_orbit_eV": 0.0, "states_at_fermi_level_with_spin_orbit_per_eV_per_atom": 0.43, "dimensions_of_bonding": 3, "is_polar": false, "nearest_neighbours_Å": {"Sb–Sb": 3.02, "Th–Se": 3.03}, "neighbours": {"Th": "5 Se (1 at 3.03 and 4 at 3.10 Å) and 4 Sb at 3.29 Å", "Sb": "4 Sb at 3.02 Å and 4 Th at 3.29 Å", "Se": "5 Th (1 at 3.03 and 4 at 3.10 Å) [SeTh₅ square pyramid]"}, "lowest_mixture_of_other_formulas": [{"formula": "Th2Sb3Se", "space_group": "P4mm", "share_of_atoms": 0.667, "formation_energy_eV_per_atom": -1.223, "structure_is_by_analogy": true}, {"formula": "ThSe2", "space_group": "Pnma", "share_of_atoms": 0.333, "formation_energy_eV_per_atom": -2.036, "structure_is_from": "the Materials Project"}], "energy_above_that_mixture_meV_per_atom": 26}, "notes_on_the_results": {"notes": ["No lower state came from starting with parallel or opposed spins."]}, "run_times": {"relaxation_and_ground_state": ["Our DFT code, r²SCAN+rVV10 single point, 10 runs: from 8 s (6 atoms, 192 k-points, light settings) to 17 s (12 atoms, 98 k-points, spin-polarised, light settings) on 4 vCPUs (AMD EPYC), summing to 2.1 min.", "Our DFT code, r²SCAN+rVV10 single point, 2 runs (12 atoms, 96 k-points, spin-polarised, light settings): 8 to 13 s each on 16 vCPUs (AMD EPYC).", "Our DFT code, r²SCAN+rVV10 relaxation (6 atoms, 216 k-points, 5 steps): 19 s on 4 vCPUs (AMD EPYC).", "Our DFT code, r²SCAN+rVV10 single point with band energies (6 atoms, 294 k-points, bands at 144 k-points): 7 s on 16 vCPUs (AMD EPYC).", "Our DFT code, r²SCAN+rVV10 single point with density of states (6 atoms, 128 k-points, 1,024-point k-mesh for the density of states): 14 s on 4 vCPUs (AMD EPYC).", "Our DFT code, r²SCAN+rVV10+SOC single point with density of states (6 atoms, 128 k-points, 1,024-point k-mesh for the density of states): 14 s on 16 vCPUs (AMD EPYC).", "Together these used 22 vCPU-minutes."]}}